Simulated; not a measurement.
{"formula": "Y6BiSb3Se2", "space_group": "C2/m", "property": "orbital make-up of the electronic states", "method": {"name": "r²SCAN+rVV10, with Löwdin's projections of the states", "program": "our DFT code", "known_error": "In our tests on 61 crystals, our DFT code and VASP agreed within 0.05 eV on a centre and 1 point on a share nine times in ten, but another choice of orbitals often changes a share by 10 to 60% of itself, and typically moves a centre by 0.1 eV, or by 0.3 for an early metal's d and 0.7 for a metal's p."}, "notes": ["Our DFT code projects the states on free atoms' orbitals, made orthogonal by Löwdin's method, and our own script averages over energy, so counts and shares are approximate.", "A shell's centre is the mean energy of the middle 80% of its filled states, over all its element's atoms, and its marks are the means around their 10% and 90% points. Its count includes its share of the bonds, so a formally empty shell has one too.", "Energies are from the Fermi level, and states are counted down to −17 eV. A shell may have gaps between its marks, so its centre is a mean and needn't be a level. Weight in a distant band can pull a mark far out, and the centre too.", "Densities of states are of both spins, and are converged to about 5%, except beside narrow peaks and in dips. Those at the Fermi level are averaged over about 0.1 eV, so beside a steep edge they take in its tail.", "The rest of the states lies in shells that aren't named, such as most elements' outer s, or in no orbital, as between the atoms. Most metals' empty p shells aren't projected on, so their neighbours' counts and shares take in part of that weight.", "The d shell of Y is wide enough to take in part of the neighbours' states, so its weight in the filled states and at the Fermi level can be too high.", "These states are calculated without spin–orbit coupling, which would split Bi 6p, Sb 5p and Se 4p."], "structure": {"cell": {"a": 18.656, "b": 4.291, "c": 8.577, "beta": 103.11}, "sites": [["Y", "4i", 0.1687, 0, 0.5797], ["Y", "4i", 0.1699, 0, 0.09], ["Y", "4i", 0.4963, 0, 0.7435], ["Bi", "2a", 0, 0, 0], ["Sb", "2c", 0, 0, 0.5], ["Sb", "4i", 0.3351, 0, 0.1685], ["Se", "4i", 0.331, 0, 0.6634]], "relaxed_in": "r²SCAN+rVV10", "starting_structure": "a calculated one from the Alexandria database"}, "values": {"filled_shells": {"Y 4d": {"electrons_per_atom": 2.0, "centre_eV": -3.3, "lower_mark_eV": null, "upper_mark_eV": -0.7}, "Bi 6s": {"electrons_per_atom": 1.6, "centre_eV": -11.46, "lower_mark_eV": -11.7, "upper_mark_eV": -10.6}, "Bi 6p": {"electrons_per_atom": 3.8, "centre_eV": -2.79, "lower_mark_eV": -4.3, "upper_mark_eV": -1.6}, "Sb 5s": {"electrons_per_atom": 1.5, "centre_eV": -9.85, "lower_mark_eV": -10.2, "upper_mark_eV": -9.1}, "Sb 5p": {"electrons_per_atom": 3.9, "centre_eV": -2.94, "lower_mark_eV": -4.3, "upper_mark_eV": -1.9}, "Se 4p": {"electrons_per_atom": 4.7, "centre_eV": -4.88, "lower_mark_eV": -5.6, "upper_mark_eV": -3.5}}, "states_at_the_fermi_level_per_eV_per_atom": 0.3, "mean_states_per_eV_per_atom_in_ranges_from_the_fermi_level": {"−1.5 to 0 eV": 0.16, "−0.3 to 0 eV": 0.26, "0 to 0.3 eV": 0.32, "0 to 1.5 eV": 0.58}, "shares_at_the_fermi_level_percent": {"Y 4d": 81, "Sb 5p": 7, "Se 4p": 3, "Bi 6p": 3, "the rest": 6}, "states_at_the_fermi_level_per_eV_per_atom_of_its_element": {"Y 4d": 0.49, "Bi 6s": 0.003, "Bi 6p": 0.11, "Sb 5s": 0.003, "Sb 5p": 0.088, "Se 4p": 0.054}}, "ground_state": {"method": "r²SCAN+rVV10", "program": "our DFT code", "energy_above_hull_meV_per_atom": 13, "magnetic_order": "none"}, "notes_on_the_results": {"notes": ["Part of Y 4d lies far down, among the s bands, which pull its lower mark down to −8.6 eV, so that isn't given as a value.", "Within 1.5 eV of the Fermi level the density of states, per eV and atom and averaged over about 0.1 eV, is highest (0.93) at the upper end of that range. Within 1.5 eV of the Fermi level it is lowest (0.099) at −0.95 eV."]}, "run_times": {"this_property": ["Our DFT code, r²SCAN+rVV10 single point with density of states (12 atoms, 405 k-points, 2,048-point k-mesh for the density of states): 2.0 min on 16 vCPUs (AMD EPYC)."]}}